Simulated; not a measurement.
{"formula": "Zr2Fe2Ir2GaAl", "space_group": "P-4m2", "property": "magnetic moments under pressure", "method": {"name": "r²SCAN, from cells of slightly less and more volume with the shape and atoms relaxed, at 0 K", "program": "dft", "known_error": "In our tests of r²SCAN on three strongly magnetic metals, the net moment's fall with pressure was within 12% of the measured one in two of them, but three times too small in YFe₂, and in 29 crystals whose d ln m/d ln V was 1 or more, another meta-GGA found no magnetic order in half, and typically differed by a factor of two in the rest."}, "notes": ["The values leave out spin–orbit coupling.", "The remaining notes are on the crystal's structure and ground state.", "r²SCAN puts the magnetic metals Cr, Fe and Co too low in energy beside many of their compounds, so one that has been made can seem unstable, most of all where that element is among its competing phases.", "r²SCAN can give a metal moments that are too large, or that the real one lacks, and can choose the wrong order."], "structure": {"cell": {"a": 4.458, "c": 6.21}, "sites": [["Zr", "1a", 0, 0, 0], ["Zr", "1c", 0.5, 0.5, 0.5], ["Fe", "2g", 0, 0.5, 0.2518], ["Ir", "2g", 0, 0.5, 0.7421], ["Ga", "1b", 0.5, 0.5, 0], ["Al", "1d", 0, 0, 0.5]], "relaxed_in": "r²SCAN", "starting_structure": "a calculated one from the Open Quantum Materials Database"}, "values": {"log_moment_slope_with_log_volume": 1.01, "hydrostatic_bulk_modulus_GPa": 171}, "ground_state": {"method": "r²SCAN", "program": "dft", "energy_above_hull_meV_per_atom": 146, "magnetic_order": "antiferromagnetic"}, "notes_on_the_results": {"notes": ["With 2% less and more volume (steps of 0.02 in ln V), and the shape and atoms relaxed, in the same magnetic order, the pressure changes by +3.56 and −3.29 GPa, which is a bulk modulus of 171 GPa. Each 1% of volume changes a by 0.34% and c by 0.31%.", "The integral of the spin density's size, which is 0.77 μB per atom, changes by −2.07% when squeezed and by +1.96% when stretched, so d ln m/d ln V is 1.01."]}, "run_times": {"this_property": ["r²SCAN relaxation in a fixed cell, 5 runs (8 atoms, 720 k-points, spin-polarised): from 43 s to 74 s (both of those: 2 steps) on 16 vCPUs (Intel Xeon), summing to 4.3 min."]}}